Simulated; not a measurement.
{"film": "amorphous In–Ga–Zn oxide (In:Ga:Zn = 1:1:2)", "defect": "none", "method": "Plane-wave PAW DFT in VASP 6.6.1, with the potentials In_d, Ga_d_GW, Zn, O and H, at 450 eV, in a periodic amorphous cell of about 72 metal atoms, made self-consistent at the one k-point (¼, ¼, ¼). Each run begins with a rough one in PBEsol, which in a charged cell gives a BRMIX warning, as it starts from neutral atoms. Every run is a single point at a structure that r²SCAN relaxed in our DFT code, in a cell that a learned potential had quenched. The O K edge is the absorption of X-rays by one O's 1s electron, in the dipole approximation, as the mean of three polarisations. The cell is made self-consistent, without spin, with a whole 1s electron or half of one taken from that O and from the cell, in the meta-GGA r²SCAN or LAK. With that density held, the empty levels are found at four special k-points. A line's energy is its level, plus the cost in total energy of the whole hole in the same functional, plus one constant for each method, which puts crystalline ZnO's highest peak at 537.6 eV, the median of seven published spectra, which span 1.1 eV. Lines are Gaussians, 1 eV wide at half height, and there are no vibrations or excitations of a second electron. Everything is for 528 to 548 eV. The edge is where the cross-section first reaches 0.25 Mb, the mean energy is weighted by it, and a peak is a maximum that stands out by 3% of the highest. An initial-state shift is the depth of r²SCAN's 1s level with no hole, less the mean in the perfect cell. The O were drawn at random. In, Ga and Zn count as bonded to O within 2.65, 2.35 and 2.5 Å, and to H within 2.45, 2.2 and 2.25, and H to O within 1.3.", "film's_making": "The film is modelled by 8 cubic, periodic and stoichiometric cells of 162 atoms, with no surface and no hydrogen of their own. A learned potential cooled each from a melt, at 30 K/ps from 1,900 to 700 K, at no pressure. Most compositions were cooled more slowly, but those like this one then tend to crystallise. r²SCAN relaxed the cells to zero pressure, though a cube keeps a shear stress of about 1 GPa, and aged them: it put a vacancy (neutral, and +2) or a proton at each O, or a hydride beside each metal atom, relaxed, undid that and relaxed again, and kept any form that was over 0.04 eV lower with no O–O or metal–metal bond. A wider search can still find lower ones. A sputtered or ALD film isn't made so, and its structure may differ.", "known_errors": "At three sites in r²SCAN with a whole hole, a 3×3×3 mesh in place of the four k-points changed the cross-section by 1% on average, and moved the edge and peaks by at most 0.1 eV, though a faint peak can come or go. No larger cell was tried, and no second code has repeated a spectrum.", "lab_check": "Six measured peaks of crystalline β-Ga₂O₃, In₂O₃ and Mg(OH)₂ were compared with our nearest ones. On the scale that we had fixed beforehand, from the highest peaks of ZnO and MgO, r²SCAN's with a whole hole were 1.0 eV off on average, or 30% of the peaks' spacing, which misses our bar of 15%. That matched different peaks of MgO, so after seeing the spectra we set the scale here on ZnO alone. On it the miss is 0.5 eV (15%) with a whole hole in either functional, which is no fresh test. Half a hole does as well on the oxides, but gives no separate first peak in the hydroxide. The heights weren't checked, and we found no measured spectrum of a film like these or of a defect.", "series": "O K edges: perfect cells of amorphous In–Ga–Zn oxide (In:Ga:Zn = 1:1:2)", "cell": {"name": "cell 7", "atoms": "In18 Ga18 Zn36 O90", "side_Å": 12.91, "film's_density_g/cm³": 5.67}, "atoms": [{"O": "atom 132", "neighbours_(and_how_many_O_each_metal_has)": "Ga at 1.96 Å (5 O), Zn at 2.08 Å (5 O), In at 2.15 Å (6 O), In at 2.18 Å (5 O)", "initial-state_shift_in_r²SCAN_eV": -0.25, "cross-section_in_Mb_at_every_0.5_eV_from_528_eV": {"r²SCAN, whole hole": "0.00 0.00 0.00 0.00 0.00 0.01 0.05 0.15 0.39 0.59 0.73 0.91 0.97 0.83 0.66 0.57 0.52 0.50 0.53 0.62 0.72 0.84 0.87 0.80 0.73 0.75 0.73 0.65 0.56 0.48 0.42 0.40 0.39 0.37 0.35 0.35 0.36 0.37 0.40 0.41 0.38"}, "peaks_in_eV_(and_Mb)": {"r²SCAN, whole hole": "533.8 (0.98), 538.8 (0.88)", "r²SCAN, half a hole": "534.0 (1.06), 538.9 (0.98), 546.9 (0.48)", "LAK, whole hole": "533.8 (0.96), 538.8 (0.80)"}, "edge_eV": {"r²SCAN, whole hole": 531.73, "r²SCAN, half a hole": 531.5, "LAK, whole hole": 531.67}, "mean_energy_eV": {"r²SCAN, whole hole": 538.87, "r²SCAN, half a hole": 539.11, "LAK, whole hole": 538.88}}, {"O": "atom 119", "neighbours_(and_how_many_O_each_metal_has)": "Ga at 1.86 Å (4 O), Zn at 1.97 Å (4 O), Zn at 2.10 Å (4 O), In at 2.39 Å (6 O)", "initial-state_shift_in_r²SCAN_eV": 0.48, "cross-section_in_Mb_at_every_0.5_eV_from_528_eV": {"r²SCAN, whole hole": "0.00 0.00 0.00 0.00 0.00 0.00 0.01 0.03 0.09 0.19 0.39 0.84 1.39 1.59 1.39 1.10 0.98 0.91 0.77 0.64 0.58 0.57 0.56 0.55 0.48 0.37 0.32 0.31 0.31 0.30 0.30 0.29 0.30 0.34 0.37 0.40 0.44 0.43 0.39 0.39 0.39"}, "peaks_in_eV_(and_Mb)": {"r²SCAN, whole hole": "534.4 (1.59), 546.1 (0.44)", "r²SCAN, half a hole": "534.8 (1.50), 545.9 (0.51)", "LAK, whole hole": "534.3 (1.51), 546.0 (0.44)"}, "edge_eV": {"r²SCAN, whole hole": 532.7, "r²SCAN, half a hole": 532.75, "LAK, whole hole": 532.58}, "mean_energy_eV": {"r²SCAN, whole hole": 538.4, "r²SCAN, half a hole": 538.67, "LAK, whole hole": 538.35}}, {"O": "atom 112", "neighbours_(and_how_many_O_each_metal_has)": "Zn at 1.91 Å (4 O), Zn at 1.93 Å (4 O), In at 2.06 Å (5 O)", "initial-state_shift_in_r²SCAN_eV": -0.25, "cross-section_in_Mb_at_every_0.5_eV_from_528_eV": {"r²SCAN, whole hole": "0.00 0.00 0.00 0.00 0.01 0.04 0.12 0.28 0.51 0.74 0.82 0.82 0.94 1.00 0.90 0.76 0.64 0.53 0.49 0.56 0.61 0.53 0.42 0.41 0.42 0.45 0.48 0.49 0.45 0.42 0.44 0.44 0.41 0.41 0.42 0.42 0.45 0.48 0.52 0.51 0.47"}, "peaks_in_eV_(and_Mb)": {"r²SCAN, whole hole": "534.4 (1.01), 537.9 (0.61), 541.3 (0.49), 547.1 (0.53)", "r²SCAN, half a hole": "534.5 (1.13), 537.7 (0.76), 541.1 (0.56), 546.8 (0.58)", "LAK, whole hole": "534.2 (0.97), 537.9 (0.59), 541.3 (0.47), 547.0 (0.52)"}, "edge_eV": {"r²SCAN, whole hole": 531.42, "r²SCAN, half a hole": 531.26, "LAK, whole hole": 531.36}, "mean_energy_eV": {"r²SCAN, whole hole": 538.7, "r²SCAN, half a hole": 538.78, "LAK, whole hole": 538.66}}, {"O": "atom 115", "neighbours_(and_how_many_O_each_metal_has)": "Ga at 1.86 Å (4 O), Zn at 1.94 Å (4 O), Zn at 2.01 Å (4 O), In at 2.32 Å (6 O)", "initial-state_shift_in_r²SCAN_eV": 0.3, "cross-section_in_Mb_at_every_0.5_eV_from_528_eV": {"r²SCAN, whole hole": "0.00 0.00 0.00 0.00 0.00 0.00 0.00 0.02 0.07 0.15 0.32 0.62 0.93 1.16 1.17 1.02 0.92 0.96 1.05 1.15 1.13 0.96 0.74 0.58 0.49 0.42 0.35 0.33 0.33 0.32 0.28 0.27 0.29 0.31 0.30 0.29 0.29 0.31 0.33 0.35 0.36"}, "peaks_in_eV_(and_Mb)": {"r²SCAN, whole hole": "534.8 (1.20), 537.7 (1.16)", "r²SCAN, half a hole": "534.9 (1.08), 538.0 (1.55)", "LAK, whole hole": "534.6 (1.15), 537.4 (1.12)"}, "edge_eV": {"r²SCAN, whole hole": 532.83, "r²SCAN, half a hole": 532.76, "LAK, whole hole": 532.75}, "mean_energy_eV": {"r²SCAN, whole hole": 538.47, "r²SCAN, half a hole": 538.86, "LAK, whole hole": 538.45}}, {"O": "atom 123", "neighbours_(and_how_many_O_each_metal_has)": "Zn at 1.90 Å (4 O), Zn at 2.02 Å (4 O), In at 2.11 Å (6 O), In at 2.20 Å (6 O)", "initial-state_shift_in_r²SCAN_eV": -0.09, "cross-section_in_Mb_at_every_0.5_eV_from_528_eV": {"r²SCAN, whole hole": "0.00 0.00 0.00 0.00 0.00 0.01 0.03 0.09 0.21 0.40 0.71 0.93 0.94 0.90 0.82 0.68 0.59 0.59 0.68 0.85 1.01 1.01 0.85 0.74 0.66 0.58 0.53 0.47 0.43 0.41 0.41 0.39 0.34 0.31 0.29 0.27 0.27 0.27 0.28 0.30 0.31"}, "peaks_in_eV_(and_Mb)": {"r²SCAN, whole hole": "533.7 (0.95), 538.2 (1.03)", "r²SCAN, half a hole": "534.5 (0.97), 538.4 (1.21)", "LAK, whole hole": "533.6 (0.94), 538.2 (1.00)"}, "edge_eV": {"r²SCAN, whole hole": 532.14, "r²SCAN, half a hole": 532.07, "LAK, whole hole": 532.08}, "mean_energy_eV": {"r²SCAN, whole hole": 538.52, "r²SCAN, half a hole": 538.81, "LAK, whole hole": 538.48}}, {"O": "atom 88", "neighbours_(and_how_many_O_each_metal_has)": "Ga at 1.86 Å (4 O), Zn at 1.95 Å (4 O), Zn at 1.97 Å (4 O), Zn at 2.00 Å (4 O)", "initial-state_shift_in_r²SCAN_eV": 0.2, "cross-section_in_Mb_at_every_0.5_eV_from_528_eV": {"r²SCAN, whole hole": "0.00 0.00 0.00 0.00 0.00 0.00 0.00 0.02 0.05 0.12 0.24 0.41 0.60 0.85 1.06 1.20 1.18 1.05 1.00 1.05 1.05 0.96 0.78 0.63 0.54 0.50 0.47 0.43 0.40 0.36 0.36 0.41 0.49 0.51 0.47 0.46 0.45 0.41 0.39 0.40 0.38"}, "peaks_in_eV_(and_Mb)": {"r²SCAN, whole hole": "535.7 (1.22), 537.7 (1.07), 544.3 (0.51)", "r²SCAN, half a hole": "535.9 (1.15), 538.1 (1.25), 543.9 (0.60)", "LAK, whole hole": "535.5 (1.16), 537.6 (1.01), 544.3 (0.51)"}, "edge_eV": {"r²SCAN, whole hole": 533.03, "r²SCAN, half a hole": 533.07, "LAK, whole hole": 532.84}, "mean_energy_eV": {"r²SCAN, whole hole": 539.18, "r²SCAN, half a hole": 539.61, "LAK, whole hole": 539.12}}, {"O": "atom 142", "neighbours_(and_how_many_O_each_metal_has)": "Zn at 1.95 Å (4 O), In at 2.12 Å (6 O), In at 2.14 Å (5 O), In at 2.29 Å (6 O)", "initial-state_shift_in_r²SCAN_eV": -0.12, "cross-section_in_Mb_at_every_0.5_eV_from_528_eV": {"r²SCAN, whole hole": "0.00 0.00 0.00 0.00 0.01 0.03 0.10 0.24 0.50 0.72 0.84 0.81 0.68 0.61 0.63 0.68 0.78 0.79 0.73 0.71 0.67 0.63 0.65 0.64 0.60 0.63 0.60 0.51 0.50 0.51 0.47 0.40 0.36 0.35 0.33 0.30 0.30 0.32 0.34 0.34 0.35"}, "peaks_in_eV_(and_Mb)": {"r²SCAN, whole hole": "533.1 (0.85), 536.3 (0.80), 540.6 (0.64)", "r²SCAN, half a hole": "533.0 (0.84), 537.2 (0.91), 538.9 (0.78), 540.4 (0.83)", "LAK, whole hole": "532.9 (0.78), 536.2 (0.78), 540.6 (0.60)"}, "edge_eV": {"r²SCAN, whole hole": 531.51, "r²SCAN, half a hole": 531.29, "LAK, whole hole": 531.37}, "mean_energy_eV": {"r²SCAN, whole hole": 538.53, "r²SCAN, half a hole": 538.72, "LAK, whole hole": 538.5}}, {"O": "atom 107", "neighbours_(and_how_many_O_each_metal_has)": "Ga at 1.84 Å (4 O), Ga at 1.88 Å (4 O), Zn at 1.95 Å (4 O)", "initial-state_shift_in_r²SCAN_eV": 0.23, "cross-section_in_Mb_at_every_0.5_eV_from_528_eV": {"r²SCAN, whole hole": "0.00 0.00 0.00 0.00 0.00 0.00 0.01 0.04 0.12 0.26 0.42 0.68 0.97 1.15 1.11 0.98 0.89 0.85 0.86 0.89 0.86 0.70 0.54 0.51 0.55 0.56 0.56 0.54 0.47 0.42 0.41 0.43 0.41 0.41 0.39 0.36 0.35 0.34 0.32 0.31 0.31"}, "peaks_in_eV_(and_Mb)": {"r²SCAN, whole hole": "534.6 (1.16), 537.6 (0.89), 540.9 (0.56)", "r²SCAN, half a hole": "534.9 (1.08), 537.6 (1.21), 540.8 (0.75)", "LAK, whole hole": "534.6 (1.15), 540.8 (0.56)"}, "edge_eV": {"r²SCAN, whole hole": 532.46, "r²SCAN, half a hole": 532.62, "LAK, whole hole": 532.43}, "mean_energy_eV": {"r²SCAN, whole hole": 538.74, "r²SCAN, half a hole": 539.16, "LAK, whole hole": 538.7}}], "mean_spectrum_of_those_atoms": {"cross-section_in_Mb_at_every_0.5_eV_from_528_eV": {"r²SCAN, whole hole": "0.00 0.00 0.00 0.00 0.00 0.01 0.04 0.11 0.24 0.40 0.56 0.75 0.93 1.01 0.97 0.88 0.81 0.77 0.76 0.81 0.83 0.77 0.68 0.61 0.56 0.53 0.50 0.46 0.43 0.40 0.39 0.38 0.37 0.38 0.36 0.36 0.37 0.36 0.37 0.38 0.37", "r²SCAN, half a hole": "0.00 0.00 0.00 0.00 0.01 0.03 0.07 0.16 0.27 0.39 0.52 0.67 0.84 0.97 0.98 0.92 0.88 0.86 0.91 0.99 1.03 0.97 0.88 0.79 0.73 0.70 0.66 0.60 0.55 0.52 0.50 0.48 0.47 0.44 0.42 0.42 0.43 0.43 0.43 0.42 0.41", "LAK, whole hole": "0.00 0.00 0.00 0.00 0.00 0.02 0.05 0.13 0.27 0.42 0.58 0.77 0.93 0.98 0.92 0.83 0.77 0.74 0.74 0.78 0.78 0.72 0.63 0.57 0.54 0.52 0.49 0.46 0.42 0.39 0.37 0.37 0.37 0.37 0.36 0.35 0.36 0.36 0.37 0.37 0.36"}, "peaks_in_eV_(and_Mb)": {"r²SCAN, whole hole": "534.5 (1.01), 537.9 (0.83)", "r²SCAN, half a hole": "534.8 (0.99), 537.9 (1.03)", "LAK, whole hole": "534.4 (0.98), 537.8 (0.79)"}, "edge_eV": {"r²SCAN, whole hole": 532.03, "r²SCAN, half a hole": 531.93, "LAK, whole hole": 531.95}, "mean_energy_eV": {"r²SCAN, whole hole": 538.68, "r²SCAN, half a hole": 538.97, "LAK, whole hole": 538.64}}, "run_times": ["r²SCAN ground state, with core levels and field gradients, in VASP (162 atoms): 710 s on 16 vCPUs (AMD EPYC).", "r²SCAN single point with a core hole, and its absorption at that density, in VASP, 8 runs (162 atoms): 1,488 to 4,895 s each on 16 vCPUs (AMD EPYC, Intel Xeon).", "r²SCAN single point with half a core hole, and its absorption at that density, in VASP, 8 runs (162 atoms): 1,681 to 2,809 s each on 16 vCPUs (AMD EPYC, Intel Xeon).", "LAK single point with a core hole, and its absorption at that density, in VASP, 8 runs (162 atoms): 1,960 to 3,297 s each on 16 vCPUs (AMD EPYC, Intel Xeon).", "LAK ground state, with core levels and field gradients, in VASP (162 atoms): 796 s on 16 vCPUs (AMD EPYC)."]}